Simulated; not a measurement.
{"formula": "ZrCrSi", "space_group": "Pnma", "property": "plasma frequency and Fermi velocity", "method": {"name": "r²SCAN", "program": "The DFT code and BoltzTraP2 26.3.1", "known_error": "In our tests on 28 metals, its plasma frequencies missed the measured ones by 13% in the median and were mostly too high, most of all in the magnets Fe and FeSn, at 1.7 and 2.6 times the measured."}, "notes": ["BoltzTraP2 interpolated the bands from 184 irreducible k-points. The sums over the Fermi surface are at 300 K, without spin–orbit coupling. The plasma frequency is Drude's, unscreened. All electrons are taken to have one mean free path λ, which isn't calculated. Correlations that make electrons heavier are left out.", "These are the figures of the magnetic order that is given, and can change much with that order.", "The remaining notes are on the crystal's structure and ground state.", "A real form can lie above another if it is made at high pressure or temperature. DFT can also misrank two forms, as r²SCAN puts rutile above anatase, and hcp Co above bcc.", "r²SCAN puts the magnetic metals Cr, Fe and Co too low in energy beside many of their compounds, so one that has been made can seem unstable, most of all where that element is among its competing phases.", "r²SCAN can give a metal moments that are too large, or that the real one lacks, and can choose the wrong order.", "r²SCAN's large moments on Cr made several metals' volumes over 5% too large in our tests."], "caution": "The crystal's structure or ground state is in some doubt; see the notes after the results.", "structure": {"cell": {"a": 6.721, "b": 3.7, "c": 7.93}, "sites": [["Zr", "4c", 0.0324, 0.25, 0.1709], ["Cr", "4c", 0.1309, 0.25, 0.5586], ["Si", "4c", 0.2632, 0.25, 0.8643]], "relaxed_in": "r²SCAN", "starting_structure": "a calculated one from the Materials Project"}, "values": {"plasma_frequency_eV": 2.73, "rms_fermi_velocity_1e5_m_per_s": 2.8, "resistivity_times_mean_free_path_1e-16_ohm_m2": 20.4, "lowest_plasma_frequency_eV": 1.35, "highest_plasma_frequency_eV": 4.28, "resistivity_times_mean_free_path_along_best_axis_1e-16_ohm_m2": 9.11, "resistivity_times_mean_free_path_along_worst_axis_1e-16_ohm_m2": 59.1}, "ground_state": {"method": "r²SCAN", "program": "dft", "energy_above_hull_meV_per_atom": 25, "magnetic_order": "antiferromagnetic"}, "notes_on_the_results": {"notes": ["The plasma frequency is 4.28 eV along b, 1.51 along c and 1.35 along a, with a root mean square of 2.73.", "The resistivity times λ is 9.11 × 10⁻¹⁶ Ω m² along b, 49.1 along c and 59.1 along a, with a harmonic mean of 20.4.", "The remaining notes are on the crystal's structure and ground state.", "The crystal lies 25 meV per atom above another structure of this formula, one built by analogy with a form of ZrVSi, in space group P4/nmm."]}, "run_times": {"this_property": ["r²SCAN single point with band energies, 3 runs (12 atoms, 480 k-points, spin-polarised): from 72 s (bands at 320 k-points) to 87 s (bands at 75 k-points) on 16 vCPUs (AMD EPYC), summing to 4.0 min.", "BoltzTraP2, band interpolation and Boltzmann transport, 2 runs (12 atoms, 12 bands): 4 s (184 irreducible k-points) and 5 s (75 irreducible k-points) on 4 vCPUs (Intel Xeon).", "Together these used 64 vCPU-minutes."]}}